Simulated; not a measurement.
{"molecule": "BCl2(OSiH3)", "what": "The cross section and rate for the ionisation of dichloro(siloxy)borane by electrons, with its polarisability, in the gas", "formula": "H3BCl2OSi", "ligands": {"OSiH3": "siloxo"}, "about": "Each species is calculated as one molecule in vacuum, in its lowest form found. Molecules are chosen to fill series, and some have never been made.", "series": ["The ions of MCl2(OSiH3), in the gas", "The ions of BCl2X, in the gas"], "method": {"structure": "The lowest form found of the neutral, a singlet, from starts that the learned potential OrbMol-v2 proposed. It was relaxed in ωB97X-D3(BJ), in PySCF.", "cross_section": "The binary-encounter-Bethe (BEB) model of Kim and Rudd (Phys. Rev. A 50, 3954), a formula with no fitted constant, on the binding and kinetic energies of Hartree–Fock orbitals from PySCF 2.15.1. Those are in def2-TZVP. The level with the largest share (93%) of the orbital that ωB97X-D3(BJ)'s ion lacks is moved to ωB97M-V's vertical ionisation energy, as is any that lies above that, and the others keep Hartree–Fock's energies, which are often too deep. The rates depend strongly on those levels, so they're rougher than the peak. It's the total over all the ions that a collision gives, but leaves out excitation followed by autoionisation. Orbitals of like energies are listed together. Atoms beyond Ne have that basis uncontracted, and SBKJC core potentials, after Huo and Kim (Chem. Phys. Lett. 319, 576). Ionisation from those cores is left out.", "on_G₀W₀'s_levels": "The same sum, on ωB97X-D3(BJ)'s orbitals in that basis, with their binding energies from PySCF's G₀W₀ (density-fitted, by analytic continuation), and with no level moved. Each estimates a band of the photoelectron spectrum, without spin–orbit coupling, though beyond about 20 eV a real band often breaks up into satellites. Levels that DFT puts deeper than 40 eV only keep DFT's energies, and are marked so. A level's make-up is Löwdin's, in the free atoms' orbitals.", "dipole_and_polarisability": "ωB97M-V without its VV10 term, in PySCF, with all electrons in x2c-TZVPPall and diffuse functions. The polarisability is the electronic part alone, from the dipole in small static fields."}, "checks_against_measurements": ["On 13 measured peak cross sections of main-group molecules (etchants, CO2 and halides of Si, Ga, Ge and Sn), BEB on Hartree–Fock's levels is off by a mean of 1.54 Å² (20.6%), and it misses the limits that were set beforehand (20% in values, 50% in their differences, and 85% of those with the right sign). Its mean signed error is -9.8%, and its largest is 3.71 Å². Its differences between related molecules are 38% off, and 10 of the 11 that are clearly not zero have the right sign. On those 13, BEB on G₀W₀'s levels is off by 22.7%, and misses the limits too. On 7 more (alcohols, oxides of nitrogen and C2H2), which are too few to judge, the two are off by 12.5% and 20.6%, or 16.1% and 19.5% with a rough value for SiMe4.", "The rates, and the cross sections away from the peak, aren't checked.", "On 240 measured photoelectron bands up to 20 eV, of 50 small closed-shell molecules with no metal (matched in order), G₀W₀ is off by a mean of 0.24 eV (1.6%) and at most 1.0 eV, which passes the limit of 3% that was set beforehand. On 58 measured first bands of closed shells, many with heavy atoms, G₀W₀ is off by a mean of 0.15 eV (1.3%) and at most 0.5 eV, which passes the limit of 3% that was set beforehand. Radicals' aren't checked.", "On 16 measured polarisabilities (of hydrides, halides, three metallocenes and OsO4), ωB97M-V is off by a mean of 0.31 Å³ (3.6%), which passes the limit of 6% that was set beforehand, as do its trends. It had no case like this one, so this counts as unchecked."], "vertical_ionisation_energy_eV": {"ωB97M-V": 11.53, "PBE0-D3(BJ)": 11.16, "r²SCAN-D4": 10.84, "B2GP-PLYP-D3(BJ)": 11.54, "CCSD(T)": 11.65}, "Hartree–Fock_orbitals_[binding_eV,kinetic_eV,electrons]": [[12.4, 25.8, 2, "moved to the ionisation energy"], [12.8, 24.4, 2], [13.2, 26.8, 4], [13.5, 26.4, 2], [13.8, 19.6, 2], [14.5, 31.2, 2], [16.8, 42.9, 2], [17.3, 28.4, 2], [17.4, 32.8, 2], [18.8, 32.4, 2], [22.2, 39.3, 2], [30.0, 15.6, 2], [31.0, 16.8, 2], [38.0, 71.7, 2], [210.7, 296.8, 2], [560.4, 794.3, 2]], "BEB_cross_section_Å²": {"12 eV": 0.0481, "15 eV": 1.04, "20 eV": 3.84, "30 eV": 8.07, "50 eV": 11.6, "70 eV": 12.3, "100 eV": 12.0, "200 eV": 9.5, "500 eV": 5.54, "1000 eV": 3.34}, "its_peak": {"eV": 74, "Å²": 12.4}, "BEB_rate_coefficient_for_Maxwellian_electrons_m³_per_s": {"kT = 2 eV": {"value": 1.4e-16, "with_the_methods'_highest_and_lowest_ionisation_energies": [1.3e-16, 1.6e-16]}, "kT = 3 eV": {"value": 1.6e-15, "with_the_methods'_highest_and_lowest_ionisation_energies": [1.5e-15, 1.7e-15]}, "kT = 5 eV": {"value": 1.3e-14, "with_the_methods'_highest_and_lowest_ionisation_energies": [1.3e-14, 1.4e-14]}, "kT = 10 eV": {"value": 7.8e-14, "with_the_methods'_highest_and_lowest_ionisation_energies": [7.7e-14, 8e-14]}}, "on_G₀W₀'s_levels": {"G₀W₀_levels_[binding_eV,kinetic_eV,electrons,make-up]": [[11.8, 27.1, 2, "96% Cl 3p"], [12.2, 26.4, 2, "77% Cl 3p"], [12.4, 31.1, 2, "49% Cl 3p, 23% O 2p"], [12.6, 34.5, 2, "38% H 1s, 31% O 2p"], [12.7, 25.3, 2, "90% Cl 3p"], [13.3, 19.3, 2, "46% Cl 3p, 25% H 1s"], [13.7, 28.5, 2, "39% Cl 3p, 20% H 1s"], [15.3, 39.2, 2, "55% O 2p"], [16.1, 31.7, 4, "39% Cl 3p, 24% O 2p"], [17.3, 30.3, 2, "24% Cl 3p"], [20.2, 36.0, 2, "49% O 2p, 25% Si 3s"], [25.6, 15.8, 2, "78% Cl 3s, 21% B 2p"], [26.3, 17.5, 2, "73% Cl 3s"], [32.2, 71.9, 2, "69% O 2s"], [189.9, 296.4, 2, "99% B 1s", "DFT's"], [524.0, 793.8, 2, "100% O 1s", "DFT's"]], "BEB_cross_section_Å²": {"12 eV": 0.022, "15 eV": 1.39, "20 eV": 4.6, "30 eV": 9.23, "50 eV": 12.9, "70 eV": 13.7, "100 eV": 13.2, "200 eV": 10.4, "500 eV": 6.0, "1000 eV": 3.62}, "its_peak": {"eV": 72, "Å²": 13.7}, "BEB_rate_coefficient_for_Maxwellian_electrons_m³_per_s": {"kT = 2 eV": 1.8e-16, "kT = 3 eV": 1.9e-15, "kT = 5 eV": 1.5e-14, "kT = 10 eV": 9e-14}, "agreement": "Its first level, at 11.77 eV, is 2% above ωB97M-V's vertical ionisation energy without its spin–orbit shift. Its peak is 11% above that on Hartree–Fock's levels, and its rate at kT = 3 eV is 24% above theirs."}, "in_ωB97M-V": {"dipole_moment_D": 1.7, "mean_polarisability_Å³": 10.5}, "atoms_in_ωB97X-D3(BJ)_Å": "B 0.000 0.000 0.000; Cl -1.351 -1.056 -0.358; Cl -0.304 1.728 0.212; Si 2.691 0.263 0.434; O 1.235 -0.496 0.110; H 2.619 0.911 1.761; H 3.710 -0.804 0.427; H 2.968 1.260 -0.621", "run_times": ["ωB97X-D3(BJ) relaxations of a neutral species, with its vibrations, and its single points in four functionals and with spin–orbit coupling, and its ions at that structure, its Hartree–Fock orbitals and its dipole in small fields, in PySCF (8 atoms): 508 s on 4 vCPUs (Intel Xeon).", "ωB97X-D3(BJ) single points of a neutral and its cation, with the neutral's Hartree–Fock orbitals and G0W0 levels, in PySCF (8 atoms): 66 s on 4 vCPUs (AMD EPYC)."]}